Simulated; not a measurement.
{"formula": "Na2SbF5", "space_group": "P2_12_12_1", "property": "piezoelectric response", "method": {"name": "r²SCAN, from the Berry phases and stresses of strained cells, the Born charges and the vibrations at Γ, at 0 K", "program": "dft", "known_error": "In our tests of r²SCAN on three crystals like wurtzite, d₃₃ was 2 to 20% from the measured one, and a soft crystal's coefficients, or those whose electrons' and atoms' parts largely cancel, can be much further off."}, "notes": ["The coefficients are the independent ones of one domain, in Voigt's notation, with x along a and y in the plane of a and b. e is for a held strain, and d for a free crystal. Both change sign in the inverted crystal.", "The values leave out spin–orbit coupling.", "The remaining notes are on the crystal's structure and ground state.", "The gap of a halide in r²SCAN is typically 25 to 35% too narrow, by our tests."], "caution": "Some of these results are doubtful; see the notes after them.", "structure": {"cell": {"a": 5.414, "b": 8.092, "c": 11.098}, "sites": [["Na", "4a", 0.0027, 0.1103, 0.2385], ["Na", "4a", 0.0799, 0.6447, 0.9352], ["Sb", "4a", 0.0128, 0.0766, 0.8797], ["F", "4a", 0.1135, -0.0015, 0.7091], ["F", "4a", 0.1384, 0.5554, 0.4475], ["F", "4a", 0.1811, 0.36, 0.2058], ["F", "4a", 0.1735, 0.3627, 0.627], ["F", "4a", 0.2185, 0.1022, 0.4259]], "relaxed_in": "r²SCAN", "starting_structure": "a calculated one from the Materials Project"}, "values": {"largest_longitudinal_e_C_per_m2": 0.08, "largest_longitudinal_d_pC_per_N": 2.8, "largest_shear_d_pC_per_N": 6.9, "size_of_hydrostatic_d_pC_per_N": 0.0, "largest_longitudinal_g_mV_m_per_N": 51.5, "largest_thickness_coupling_k2_percent": 0.3, "largest_shear_thickness_coupling_k2_percent": null, "largest_clamped_film_e31f_C_per_m2": 0.11, "largest_harvesting_figure_GPa": 0.19, "e_C_per_m2": {"e14": -0.01, "e25": -0.09, "e36": -0.11}, "d_pC_per_N": {"d14": -1.3, "d25": -6.6, "d36": -7.0}, "elastic_constants_GPa": {"C11": 43.2, "C12": 18.0, "C13": 8.4, "C22": 39.4, "C23": 12.2, "C33": 30.7, "C44": 10.0, "C55": 13.4, "C66": 15.1}}, "ground_state": {"method": "r²SCAN", "program": "dft", "energy_above_hull_meV_per_atom": 0, "magnetic_order": "none"}, "notes_on_the_results": {"notes": ["The longitudinal e is largest in size along (x, y, z) = (0.58, 0.58, 0.58), at −0.08 C/m². Of that, −0.04 comes from the electrons with the atoms held, and −0.04 from the atoms' shifts.", "A plate's most nearly longitudinal thickness vibration has a coupling k² of up to 0.3%, with the plate's normal along (x, y, z) = (0.52, 0.59, 0.61). Along it, the static permittivity with the cell held is 6.4, and the stiffness against stretching is 37 GPa. A shear thickness vibration's k² is too unsure to count as a result, since a small error in the forces would change it by more than a quarter.", "In a film that its substrate holds in the plane, the transverse coefficient e₃₁,f, which is the charge on its faces for a stretch in the plane, is up to 0.11 C/m² in size, with the film's normal along (x, y, z) = (0.37, 0.33, 0.87). With that normal, e₃₁,f is +0.11 C/m² for a stretch along (x, y, z) = (0.74, −0.67, −0.06), against −0.02 for one across that. Of the +0.11, +0.01 comes from the electrons with the atoms held, and +0.10 from the atoms' shifts, to which the vibration at 42 cm⁻¹ (45% Sb, 41% F and 15% Na, by kinetic energy) gives +0.13. The harvesting figure e₃₁,f²/ε is up to 0.19 GPa, with the normal along (x, y, z) = (0.46, 0.42, 0.78), where the film's relative permittivity is 7.2.", "In size, the largest longitudinal d is 2.8 pC/N, along (x, y, z) = (0.58, 0.58, 0.58). The largest voltage coefficient g of a plate with electrodes on its faces, which is d over the free crystal's permittivity, both along its normal, is 51.5 mV m/N, along (x, y, z) = (0.59, 0.62, 0.52). The largest shear coefficient of any cut is 6.9 pC/N in size, with the field along c, and the shear in the plane normal to the field. The crystal isn't polar, so an equal pressure on all sides gives no polarisation.", "Those oversensitive figures came out as follows: the shear k² 1.1%.", "The remaining notes are on the crystal's structure and ground state.", "Learned potentials relaxed some other structures of this formula and put them higher, and DFT didn't calculate them, so one may still be lower."]}, "run_times": {"this_property": ["r²SCAN DFPT Γ-point phonons, permittivity and Born charges with their ground state (32 atoms, 24 k-points, further k-points of its own for the field's response): 2.2 min on 16 vCPUs (Intel Xeon).", "r²SCAN single point with Berry-phase polarisation (32 atoms, 45 k-points): 22 s on 4 vCPUs (AMD EPYC).", "r²SCAN single point with Berry-phase polarisation, 6 runs (32 atoms, 45 k-points): 10 to 19 s each on 16 vCPUs, summing to 75 s.", "Together these used 57 vCPU-minutes."]}}